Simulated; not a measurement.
{"material": "amorphous SiO₂/largely crystalline HfO₂ with an oxide layer of 75% Li and 25% Y", "family": "dipole layers between amorphous silica and largely crystalline hafnia", "design": {"dopant": "Y", "codopant": "Li", "share": 75}, "added_cations_1e14_per_cm2": {"Li": 5.44, "Y": 1.81}, "method": "Learned potentials made this structure. NEP89 quenched the two films, and PET-MAD relaxed them, and then, with every mass set to 25 u, melted the middle of the stack at 5000 K, held it at 3200 K for 4.5 ps, cooled it to 1400 K in 9 ps and then to 100 K, and relaxed it. r²SCAN at 500 eV (PAW, Γ point, dipole correction) then relaxed it for up to 12 steps, towards 0.12 eV/Å. Atoms tagged 0 stayed where the potentials put them, and those tagged 2 moved as one body. The undoped stacks' and crystalline oxides' values were calculated beforehand in the DFT code, with the same PAW files. A threshold shift is the vacuum step of a blank, which is the same stack with a layer of HfO₂, less this stack's.", "check_against_measurements": "This method missed its check: for six elements, differences between mean shifts were 0.32 V off, where 0.25 was allowed and predicting no change gives 0.44. That supports a large change's direction, and not its size. The other quantities are unchecked. No measured shift was compared for Li. Measured with Y alone, in other stacks: −0.14 V for 0.1 nm of its oxide, and −0.22 V for 0.7 nm (Zheng et al., IEEE Transactions on Electron Devices, 2022).", "limits": "There is no silicon channel, gate metal or fixed charge, and the layer was put at the interface by hand. The potentials have no explicit long-range electrostatics. PET-MAD's energies favour large dipoles more than r²SCAN's do, so it probably exaggerates differences between layers. The slab's free faces can set its gap. The melt's height is fixed by an assumed volume for each oxide, which the added thickness mostly repeats.", "note": "This is one small glass. Its step scatters from glass to glass by 0.6 to 1.2 V, depending on the layer, so only the mean of many is a prediction. A state's shares are as the DFT code divides it among the atoms, and another division would give other shares.", "zero_of_the_shifts": "The blank only adds HfO₂ to HfO₂, which should shift nothing, yet its vacuum step lies 0.26 ± 0.05 V from that of the stack with no layer, for an unknown cause. So the zero of these shifts is unsure by about that much, and those from the blank were mostly more negative than the measured ones.", "threshold_shift_of_all_cells_V": {"mean": -0.751, "standard_error": 0.082, "cells": 127, "mean_from_the_stack_with_no_layer": -0.49}, "r2SCAN": {"vacuum_step_hafnia_less_silica_eV": -0.341, "slab_gap_eV": 4.001, "highest_filled_state_shares": {"O": 0.94, "Si": 0.0, "Hf": 0.06, "Li": 0.0, "Y": 0.0}, "lowest_empty_state_shares": {"O": 0.63, "Si": 0.2, "Hf": 0.11, "Li": 0.05, "Y": 0.01}, "threshold_shift_V": -1.339, "largest_force_left_eV_per_angstrom": 0.101, "dopants": {"Li": {"effective_coordination_number": 2.57, "oxygen_bond_angstrom": 1.942, "share_of_its_oxygens_on_Si": 0.92, "share_of_its_oxygens_on_Hf": 0.23}, "Y": {"effective_coordination_number": 6.07, "oxygen_bond_angstrom": 2.31, "share_of_its_oxygens_on_Si": 0.62, "share_of_its_oxygens_on_Hf": 0.54}}, "Si_O_Si_bridges": 39, "oxygens_on_one_Si": 18, "O_O_bonds": 0}, "structure_from_the_learned_potentials": {"cell_angstrom": [10.5, 10.5, 28.0], "elements": "O O Si O O Si O Si Si O O O Si O O O O O O O O O O Si O O O O O Si Si O Si Si O O O O Si O O O O Si Si O Si Si Si O O Si Si O Si O O O Si O O O Si O Si O O Si O O O Si O O Hf O O O Hf O Hf O O O O O O Hf O O Hf O O O O O Hf O Hf O Hf O Hf O Hf Hf O Hf Hf Hf O Hf O O Hf O O Hf O Hf O Hf O O O O O O O O Hf Hf O Hf O O O O Hf O Hf O O O Li O O Y O Y O Li Li O Li Li O Li", "tags": "10111001000001111011110001100110010111100010001010000010110100100001101012122121121112211211112112221122221222212121212211221221111211122221121211111111111111", "positions_angstrom": [[6.729, 7.236, 11.359], [4.267, 9.809, 8.907], [2.195, 8.427, 14.465], [0.332, 3.409, 14.16], [2.819, 9.887, 14.723], [1.011, 0.326, 6.86], [6.202, 9.382, 6.987], [6.737, 8.471, 15.107], [4.406, 6.244, 7.329], [1.91, 1.123, 5.758], [3.037, 5.492, 7.719], [6.726, 3.792, 5.299], [10.164, 8.204, 6.747], [1.006, 6.383, 10.153], [9.471, 1.278, 15.355], [0.582, 8.174, 14.671], [8.188, 3.195, 11.78], [7.624, 4.59, 7.717], [2.296, 8.695, 10.233], [6.185, 8.9, 13.575], [1.265, 4.368, 11.897], [2.951, 0.782, 10.493], [8.337, 10.475, 7.977], [10.288, 6.881, 9.289], [7.386, 8.302, 9.026], [2.144, 4.046, 9.561], [8.382, 9.224, 11.557], [5.408, 3.419, 7.581], [9.9, 5.67, 8.283], [3.01, 7.85, 11.428], [5.652, 7.847, 12.438], [10.489, 1.35, 7.565], [3.357, 1.663, 6.285], [1.96, 5.239, 10.687], [8.288, 2.269, 6.645], [2.469, 5.155, 14.043], [3.199, 6.229, 11.088], [2.619, 2.566, 13.199], [7.932, 8.085, 10.566], [9.252, 4.658, 5.795], [2.946, 2.609, 7.566], [0.332, 9.541, 6.134], [4.475, 8.607, 11.609], [2.288, 4.052, 7.894], [7.985, 3.82, 6.327], [8.599, 2.178, 9.281], [7.542, 2.461, 10.51], [4.647, 9.438, 7.366], [2.736, 10.082, 9.481], [0.233, 6.815, 6.112], [1.908, 10.267, 8.084], [6.268, 4.406, 8.57], [8.918, 1.454, 7.884], [4.84, 5.424, 5.963], [1.71, 3.909, 13.445], [10.433, 8.205, 8.361], [3.262, 7.429, 15.289], [6.52, 3.792, 10.024], [7.622, 9.087, 7.641], [9.123, 6.996, 10.392], [4.16, 0.255, 6.513], [5.475, 5.844, 8.537], [9.994, 2.81, 15.475], [4.175, 7.852, 7.119], [10.364, 5.351, 6.75], [8.543, 8.26, 6.588], [1.026, 4.237, 6.893], [4.219, 2.681, 13.773], [4.751, 1.21, 14.071], [4.233, 2.712, 5.369], [6.622, 1.207, 10.799], [5.255, 3.833, 5.984], [8.376, 0.966, 18.439], [6.778, 0.696, 22.641], [7.015, 2.53, 18.599], [6.781, 4.196, 22.651], [1.526, 0.694, 22.641], [5.873, 0.56, 19.062], [2.822, 9.437, 22.272], [2.904, 7.309, 18.392], [7.505, 6.214, 18.692], [9.548, 2.444, 20.882], [4.46, 5.612, 16.776], [0.389, 2.539, 16.85], [8.699, 9.381, 17.112], [9.219, 7.696, 22.693], [6.826, 5.943, 20.689], [4.356, 3.67, 17.382], [5.431, 3.981, 19.046], [6.822, 9.446, 20.684], [1.353, 5.91, 18.503], [5.996, 7.079, 15.522], [2.671, 4.338, 18.315], [8.309, 8.116, 14.844], [6.827, 2.452, 20.687], [8.349, 6.53, 16.889], [7.86, 5.504, 15.17], [1.574, 5.94, 20.689], [2.824, 2.44, 22.275], [6.778, 7.697, 22.642], [7.215, 9.521, 18.564], [7.985, 4.252, 18.573], [8.074, 9.443, 22.267], [4.294, 9.439, 20.882], [0.16, 0.694, 21.167], [8.075, 2.442, 22.271], [5.842, 7.671, 18.615], [8.075, 5.943, 22.274], [2.823, 5.938, 22.276], [0.16, 7.693, 21.168], [3.968, 7.69, 22.699], [9.888, 0.506, 17.194], [3.972, 4.188, 22.701], [0.724, 0.681, 18.903], [5.408, 7.69, 21.171], [8.462, 5.618, 13.327], [4.297, 5.94, 20.888], [1.53, 2.647, 18.543], [1.526, 7.69, 22.644], [0.163, 4.193, 21.172], [0.312, 4.215, 19.107], [4.337, 5.59, 14.741], [9.219, 0.69, 22.692], [9.546, 9.444, 20.876], [5.862, 2.333, 16.966], [3.967, 0.685, 22.694], [1.577, 2.45, 20.688], [6.103, 9.443, 16.3], [0.526, 6.288, 16.786], [3.589, 9.526, 17.552], [4.425, 7.702, 17.122], [5.414, 4.192, 21.175], [6.223, 4.683, 14.544], [1.868, 9.176, 18.597], [4.03, 3.479, 15.218], [4.299, 2.443, 20.888], [1.573, 9.441, 20.685], [9.222, 4.191, 22.695], [5.408, 0.69, 21.169], [8.288, 7.891, 19.236], [9.937, 7.877, 16.331], [1.53, 4.193, 22.649], [0.725, 9.432, 16.983], [9.547, 5.943, 20.885], [3.655, 10.472, 13.197], [2.279, 8.062, 12.831], [8.823, 3.868, 15.675], [6.632, 4.815, 12.297], [3.174, 1.95, 17.561], [4.405, 0.598, 16.234], [0.492, 7.734, 19.084], [2.492, 2.388, 11.133], [7.351, 0.117, 12.128], [5.072, 6.488, 13.031], [9.358, 8.265, 13.197], [4.964, 0.716, 10.237], [4.882, 3.558, 12.613], [9.524, 4.17, 12.66]]}, "structure_after_r2SCAN": {"cell_angstrom": [10.5, 10.5, 28.0], "elements": "O O Si O O Si O Si Si O O O Si O O O O O O O O O O Si O O O O O Si Si O Si Si O O O O Si O O O O Si Si O Si Si Si O O Si Si O Si O O O Si O O O Si O Si O O Si O O O Si O O Hf O O O Hf O Hf O O O O O O Hf O O Hf O O O O O Hf O Hf O Hf O Hf O Hf Hf O Hf Hf Hf O Hf O O Hf O O Hf O Hf O Hf O O O O O O O O Hf Hf O Hf O O O O Hf O Hf O O O Li O O Y O Y O Li Li O Li Li O Li", "tags": "10111001000001111011110001100110010111100010001010000010110100100001101012122121121112211211112112221122221222212121212211221221111211122221121211111111111111", "positions_angstrom": [[6.791, 7.178, 11.34], [4.267, 9.809, 8.907], [2.198, 8.348, 14.301], [0.303, 3.199, 14.008], [2.739, 9.839, 14.55], [1.011, 0.326, 6.86], [6.202, 9.382, 6.987], [6.782, 8.328, 15.0], [4.406, 6.244, 7.329], [1.91, 1.123, 5.758], [3.037, 5.492, 7.719], [6.726, 3.792, 5.299], [10.164, 8.204, 6.747], [0.996, 6.326, 10.127], [9.541, 0.97, 15.135], [0.587, 8.064, 14.467], [8.153, 3.1, 11.774], [7.624, 4.59, 7.717], [2.326, 8.559, 10.092], [6.154, 8.804, 13.511], [1.212, 4.269, 11.81], [2.878, 0.633, 10.582], [8.337, 10.475, 7.977], [10.288, 6.881, 9.289], [7.386, 8.302, 9.026], [2.135, 3.986, 9.534], [8.346, 9.274, 11.527], [5.408, 3.419, 7.581], [9.9, 5.67, 8.283], [3.058, 7.749, 11.302], [5.653, 7.769, 12.364], [10.489, 1.35, 7.565], [3.357, 1.663, 6.285], [1.939, 5.176, 10.66], [8.288, 2.269, 6.645], [2.398, 5.01, 13.947], [3.221, 6.12, 10.996], [2.59, 2.427, 13.017], [7.941, 8.096, 10.566], [9.252, 4.658, 5.795], [2.946, 2.609, 7.566], [0.332, 9.541, 6.134], [4.529, 8.482, 11.434], [2.288, 4.052, 7.894], [7.985, 3.82, 6.327], [8.599, 2.178, 9.281], [7.508, 2.405, 10.489], [4.647, 9.438, 7.366], [2.723, 10.008, 9.471], [0.233, 6.815, 6.112], [1.908, 10.267, 8.084], [6.268, 4.406, 8.57], [8.918, 1.454, 7.884], [4.84, 5.424, 5.963], [1.668, 3.757, 13.331], [10.433, 8.205, 8.361], [3.283, 7.357, 15.102], [6.524, 3.764, 10.005], [7.622, 9.087, 7.641], [9.153, 7.035, 10.4], [4.16, 0.255, 6.513], [5.475, 5.844, 8.537], [9.985, 2.52, 15.287], [4.175, 7.852, 7.119], [10.364, 5.351, 6.75], [8.543, 8.26, 6.588], [1.026, 4.237, 6.893], [4.21, 2.585, 13.577], [4.715, 1.095, 13.788], [4.233, 2.712, 5.369], [6.58, 1.156, 10.747], [5.255, 3.833, 5.984], [8.369, 0.793, 18.219], [6.793, 0.505, 22.43], [7.003, 2.35, 18.372], [6.796, 4.004, 22.44], [1.541, 0.502, 22.431], [5.874, 0.389, 18.856], [2.837, 9.245, 22.062], [2.912, 7.136, 18.201], [7.497, 6.058, 18.508], [9.563, 2.252, 20.671], [4.413, 5.459, 16.585], [0.379, 2.322, 16.658], [8.758, 9.16, 17.008], [9.234, 7.504, 22.483], [6.841, 5.751, 20.478], [4.341, 3.497, 17.182], [5.424, 3.783, 18.838], [6.838, 9.254, 20.473], [1.364, 5.72, 18.29], [6.046, 6.928, 15.408], [2.673, 4.146, 18.131], [8.352, 8.105, 14.697], [6.842, 2.261, 20.476], [8.379, 6.361, 16.692], [7.826, 5.175, 15.138], [1.589, 5.748, 20.478], [2.84, 2.248, 22.064], [6.793, 7.506, 22.432], [7.225, 9.368, 18.375], [7.95, 4.082, 18.269], [8.089, 9.251, 22.057], [4.309, 9.247, 20.671], [0.175, 0.502, 20.957], [8.09, 2.25, 22.061], [5.837, 7.474, 18.46], [8.09, 5.751, 22.064], [2.838, 5.746, 22.066], [0.175, 7.501, 20.958], [3.983, 7.498, 22.489], [9.917, 0.287, 17.028], [3.988, 3.997, 22.49], [0.73, 0.487, 18.709], [5.424, 7.499, 20.961], [8.439, 5.448, 13.338], [4.312, 5.749, 20.678], [1.53, 2.462, 18.343], [1.541, 7.498, 22.434], [0.178, 4.002, 20.961], [0.312, 4.028, 18.885], [4.279, 5.453, 14.574], [9.234, 0.499, 22.482], [9.561, 9.252, 20.665], [5.842, 2.153, 16.742], [3.982, 0.493, 22.484], [1.592, 2.258, 20.477], [6.153, 9.293, 16.202], [0.575, 6.094, 16.551], [3.599, 9.362, 17.34], [4.448, 7.546, 16.959], [5.429, 4.001, 20.965], [6.152, 4.511, 14.426], [1.887, 8.98, 18.398], [3.986, 3.322, 15.034], [4.314, 2.251, 20.677], [1.588, 9.249, 20.475], [9.237, 4.0, 22.484], [5.423, 0.499, 20.959], [8.292, 7.696, 19.062], [9.966, 7.687, 16.141], [1.545, 4.001, 22.439], [0.766, 9.237, 16.781], [9.562, 5.751, 20.674], [3.1, 10.764, 12.991], [2.305, 7.986, 12.677], [8.742, 3.487, 15.495], [6.626, 4.759, 12.24], [3.156, 1.782, 17.314], [4.395, 0.436, 15.999], [0.491, 7.542, 18.858], [2.383, 2.34, 10.943], [7.259, 0.118, 12.183], [5.063, 6.402, 12.925], [9.449, 8.469, 13.175], [4.928, 0.507, 10.418], [4.796, 3.557, 12.456], [9.492, 4.042, 12.634]]}, "run_times": ["melt and quench of 2 cells with the learned potential PET-MAD, 64 runs (158 atoms): 1,985 to 5,179 s each on 4 vCPUs (AMD EPYC, Intel Xeon).", "r²SCAN relaxation, 127 runs (158 atoms): 90 to 595 s each on 16 vCPUs (AMD EPYC, Intel Xeon).", "HSE06 single point, 4 runs (158 atoms): 403 to 1,016 s each on 16 vCPUs (AMD EPYC, Intel Xeon)."]}